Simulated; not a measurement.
{"formula": "Mg3Au4Sn", "space_group": "Im-3m", "property": "plasma frequency and Fermi velocity", "method": {"name": "r²SCAN", "program": "The DFT code and BoltzTraP2 26.3.1", "known_error": "In our tests on 28 metals, its plasma frequencies missed the measured ones by 13% in the median and were mostly too high, most of all in the magnets Fe and FeSn, at 1.7 and 2.6 times the measured."}, "notes": ["BoltzTraP2 interpolated the bands from 364 irreducible k-points. The sums over the Fermi surface are at 300 K, without spin–orbit coupling. The plasma frequency is Drude's, unscreened. All electrons are taken to have one mean free path λ, which isn't calculated. Correlations that make electrons heavier are left out."], "values": {"plasma_frequency_eV": 7.74, "rms_fermi_velocity_1e5_m_per_s": 12.2, "resistivity_times_mean_free_path_1e-16_ohm_m2": 10.3}, "structure": {"cell": {"a": 6.661}, "sites": [["Mg", "6b", 0, 0.5, 0.5], ["Au", "8c", 0.25, 0.25, 0.25], ["Sn", "2a", 0, 0, 0]], "relaxed_in": "r²SCAN", "starting_structure": "a calculated one from the Alexandria database"}, "ground_state": {"method": "r²SCAN", "program": "dft", "energy_above_hull_meV_per_atom": 86, "magnetic_order": "none"}, "notes_on_the_results": {"notes": ["On their own k-mesh, these sums have 0.28 states per eV and atom at the Fermi level."]}, "run_times": {"this_property": ["r²SCAN single point with band energies, 3 runs (8 atoms, 7×7×7 k-mesh): from 9 s (bands at 29 k-points) to 15 s (bands at 145 k-points) on 4 vCPUs (AMD EPYC), summing to 36 s.", "r²SCAN single point with band energies, 4 runs (8 atoms, 7×7×7 k-mesh): from 7 s (bands at 364 k-points) to 12 s (bands at 320 k-points) on 16 vCPUs, summing to 40 s.", "BoltzTraP2, band interpolation and Boltzmann transport, 4 runs (8 atoms, 7 bands): from 15 s (145 irreducible k-points) to 16 s (70 irreducible k-points) on 4 vCPUs, summing to 62 s.", "Together these used 17 vCPU-minutes."]}}